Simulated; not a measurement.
{"formula": "Ca3Al2N4", "space_group": "P2_1/c", "property": "surface energy and band edges", "of": {"face": "(0 1 0)", "termination": "N, with CaAl at 0.66 Å beneath it as cut"}, "method": {"name": "r²SCAN on a slab, with HSE06 for the band edges that are marked so", "program": "dft", "known_error": "In our tests on ten faces, ionisation energies were on average 0.4 eV off in HSE06 and 0.8 in r²SCAN, and up to 1.1 and 1.7 too low (MgO), and seven faces' affinities 0.3 and 0.4 eV off on average, and up to 0.9 and 1.2; the surface energy is untested."}, "notes": ["The band edges are the crystal's own, and leave out the face's states in the gap.", "The cut isn't flat, but goes round some atoms.", "The slab is bare and stoichiometric. A learned potential (PET-OMat) chose its cut and starting positions, from which r²SCAN relaxed it, with its middle held. A reconstruction may have been missed.", "The remaining notes are on the crystal's structure and ground state.", "The gap in r²SCAN is typically 20 to 30% too narrow, by our tests."], "caution": "Some of these results are doubtful; see the notes after them.", "values": {"surface_energy_J_per_m2": 1.54, "ionisation_energy_eV": 3.42, "electron_affinity_eV": 0.57, "ionisation_energy_hse06_eV": 3.79, "electron_affinity_hse06_eV": 0.37, "gap_at_face_eV": 1.62, "empty_surface_states_below_conduction_bottom_eV": 1.23, "tensile_surface_stress_averaged_over_directions_N_per_m": 0.0, "outer_atoms_move_out_from_slab_middle_A": {"N": -0.4}}, "structure": {"cell": {"a": 9.542, "b": 5.779, "c": 9.525, "beta": 111.7}, "sites": [["Ca", "4e", 0.0345, 0.1532, 0.1709], ["Ca", "4e", 0.3173, 0.6199, 0.8994], ["Ca", "4e", 0.4493, 0.0954, 0.8154], ["Al", "4e", 0.1192, 0.6107, 0.1086], ["Al", "4e", 0.2414, 0.1428, 0.9886], ["N", "4e", 0.1011, 0.1017, 0.4482], ["N", "4e", 0.1994, 0.011, 0.7981], ["N", "4e", 0.2032, 0.5983, 0.6056], ["N", "4e", 0.4384, 0.2383, 0.5632]], "relaxed_in": "r²SCAN", "starting_structure": "a measured one from the Crystallography Open Database", "slab": {"atoms": 108, "thickness_A": 17.3, "surface_cell": {"a": 9.53, "b": 9.54, "gamma": 111.7}}}, "ground_state": {"method": "r²SCAN", "program": "dft", "energy_above_hull_meV_per_atom": 0, "magnetic_order": "none"}, "notes_on_the_results": {"notes": ["The cut breaks 16.6 Ca–N (2.33 to 2.93 Å) and 4.7 Al–N (1.87 to 1.93 Å) bonds per nm², besides 2.4 Ca–N (3.05 Å) contacts, for the two new faces together.", "Another cut of this face, which the learned potential puts about as low or lower, wasn't calculated to the end or failed a check."]}, "run_times": {"this_property": ["The learned potential PET-OMat, first guess at the structure, which DFT may not use (36 atoms): 8 s on 4 vCPUs (AMD EPYC).", "The learned potential PET-OMat, screening and relaxations of candidate slabs, 4 runs: from 64 s (at most 128 atoms, 1 face) to 7.6 min (at most 200 atoms, 5 faces) on 16 vCPUs (AMD EPYC), summing to 17 min.", "r²SCAN relaxation in a fixed cell, 7 runs (cell with vacuum): from 33 s (72 atoms, 6 k-points, 5 steps) to 83 s (72 atoms, 6 k-points, 6 steps) on 16 vCPUs (Intel Xeon), summing to 6.0 min.", "r²SCAN single point, 13 runs: from 7 s (36 atoms, 36 k-points) to 88 s (108 atoms, 12 k-points, cell with vacuum) on 16 vCPUs (Intel Xeon), summing to 7.2 min.", "r²SCAN single point with band energies, 3 runs (108 atoms, cell with vacuum): from 98 s (12 k-points, bands at 18 k-points) to 2.8 min (9 k-points, bands at 14 k-points) on 16 vCPUs, summing to 6.4 min.", "r²SCAN single point with band energies, 2 runs (36 atoms, bands at 1 k-point): 25 s (24 k-points) and 29 s (18 k-points) on 4 vCPUs (Intel Xeon).", "HSE06 single point with band energies (36 atoms, 24 k-points, bands at 4 k-points): 36 s on 32 vCPUs (Intel Xeon).", "HSE06 single point, 3 runs (72 atoms, cell with vacuum): from 83 s to 3.0 min (both of those: 6 k-points) on 16 vCPUs, summing to 6.2 min.", "Together these used 12 vCPU-hours.", "These runs were for 4 cuts of its faces together."]}}